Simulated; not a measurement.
{"formula": "Ag3Ga2Sn2", "space_group": "P-1", "property": "electric field gradients and quadrupole couplings", "method": {"name": "r²SCAN", "program": "dft", "known_error": "In our tests on 74 crystals, 83 quadrupole couplings of various elements lay typically 10% from the measured ones, and within 25% four times in five, though small ones can be far off."}, "notes": ["The gradients are for atoms at rest. Vzz is the tensor's principal value of largest size. A coupling is the size of eQVzz/h, for the isotope's tabulated quadrupole moment Q (Stone, IAEA, INDC(NDS)-0833, 2021). A site's number counts its element's sites in the structure's order.", "Spin–orbit coupling is left out, which can move the gradients at and beside Sn. In our tests it moved some heavy elements' by next to nothing, and Bi's in Bi₂Se₃ by over half.", "The remaining notes are on the crystal's structure and ground state.", "r²SCAN puts grey tin, the reference for Sn, about 0.1 eV per atom too far below white tin, the metal (against the real difference in Mehl et al., arXiv:2010.07168). So a metal's formation energy can be about 0.1 eV too high for each Sn atom, as our fit to measured intermetallics also finds, with a wide scatter. That changes its energy above the hull only where elemental Sn is a competing phase."], "caution": "Some of these results are doubtful; see the notes after them.", "structure": {"cell": {"a": 4.815, "b": 5.742, "c": 5.971, "alpha": 101.27, "beta": 110.19, "gamma": 98.28}, "sites": [["Ag", "1a", 0, 0, 0], ["Ag", "2i", 0.0058, 0.5108, 0.7575], ["Ga", "2i", 0.5166, 0.2976, 0.3352], ["Sn", "2i", 0.4576, 0.2112, 0.7942]], "relaxed_in": "r²SCAN", "starting_structure": "a calculated one from the Alexandria database"}, "values": {"sites": {"Ag1": {"Vzz_1e21_V_per_m2": 5.24, "asymmetry": 0.99}, "Ag2": {"Vzz_1e21_V_per_m2": -4.83, "asymmetry": 0.98}, "Ga": {"Vzz_1e21_V_per_m2": -5.51, "asymmetry": 0.48, "Vzz_axis": "towards a neighbouring Ag", "isotope": "69Ga", "quadrupole_coupling_size_MHz": 22.8, "highest_NQR_line_MHz": 11.8}, "Sn": {"Vzz_1e21_V_per_m2": -8.14, "asymmetry": 0.54}}}, "ground_state": {"method": "r²SCAN", "program": "dft", "energy_above_hull_meV_per_atom": 132, "magnetic_order": "none"}, "notes_on_the_results": {"notes": ["By Löwdin's projections, Ga's p orbital along the axis of Vzz holds 0.91 electrons, and the two across it 0.69 each on average. These counts move charge from anions to cations, so they compare only between sites with like neighbours, and to about 0.03 electron. In our tests such counts followed large changes of a gradient, but not always those of about 10%.", "At Ag1, Ag2 and Sn, a coarser mesh of k-points may change the gradient by up to a quarter, or by 0.04 × 10²¹ V/m² where it is small.", "Where the asymmetry is near 1, Vzz's sign and axis say little.", "The remaining notes are on the crystal's structure and ground state.", "The crystal's relaxation moved far from the starting structure."]}, "run_times": {"this_property": ["r²SCAN single point with electric field gradients, 2 runs (7 atoms): 29 s (1,350 k-points) and 45 s (2,880 k-points) on 16 vCPUs (AMD EPYC).", "r²SCAN single point (7 atoms, 672 k-points): 22 s on 16 vCPUs (AMD EPYC).", "Together these used 26 vCPU-minutes."]}}